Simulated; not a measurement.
{"formula": "Sr6YAl(BO3)6", "space_group": "R-3", "property": "point defect", "of": {"defect": "Mg on Al's site"}, "method": {"name": "HSE06 supercell at one k-point, with the atoms held where r²SCAN left them after a search in PBEsol, and corrected for its size", "program": "VASP 6.6.1, with our DFT code for the band gap and the permittivities, and pydefect 0.10.1 for the correction", "known_error": "Only two deep acceptors' levels were checked, which were 0.06 and 0.13 eV deeper than measured; it binds localised holes less deeply than our study in r²SCAN, by up to 2 eV in the widest gaps."}, "notes": ["Charges from +1 to −1 were calculated, in a supercell of 128 atoms whose images lie 12.2 Å apart. There, at one mean-value k-point, away from Γ, VASP relaxed eight defect structures with PBEsol, and then, with r²SCAN, the best at each charge that the defect held. A relaxation stops, often at its first step in the second functional, once it is predicted to gain under 4 meV more in the first or 8 meV in the second, and that gain is counted. One that runs out of steps may have up to 50 meV left. The size correction (after Kumagai and Oba) uses a static permittivity of 10.1 to 10.4 by axis.", "Only the nearest neighbours are listed, so longer bonds may be left out.", "The remaining notes are on the crystal's structure and ground state.", "The gap in r²SCAN is typically 20 to 30% too narrow, by our tests."], "caution": "Some of these results are doubtful; see the notes after them.", "values": {"host_band_gap_eV": 6.82, "stable_charges": [0, -1], "further_charges_may_be_stable": true, "transition_levels": [{"charges": "0/-1", "above_valence_band_eV": 0.63, "below_conduction_band_eV": 6.19}]}, "structure": {"cell": {"a": 12.164, "c": 9.089}, "sites": [["Sr", "18f", 0.042, 0.4725, 0.3045], ["Y", "3a", 0, 0, 0], ["Al", "3b", 0, 0, 0.5], ["B", "18f", 0.0573, 0.1901, 0.244], ["O", "18f", 0.0088, 0.2633, 0.195], ["O", "18f", 0.0312, 0.8701, 0.151], ["O", "18f", 0.0413, 0.1494, 0.3884]], "relaxed_in": "r²SCAN", "starting_structure": "a calculated one from the Materials Cloud three-dimensional crystals database, as copied in the data set Massive Atomic Diversity"}, "ground_state": {"method": "r²SCAN", "program": "our DFT code", "energy_above_hull_meV_per_atom": 0, "magnetic_order": "none"}, "notes_on_the_results": {"notes": ["VASP then ran HSE06 on two of the defect's structures and on the perfect cell, with the atoms held. Those are the states that were stable in r²SCAN or might become so, and the hybrid hasn't tested any other charge. The valence-band top is the perfect cell's highest level, moved by r²SCAN's step from its k-point to the true top, and the gap of 6.8 eV is HSE06's by our DFT code.", "As the Fermi level rises through the gap, the defect's charge goes from 0 to −1. (0/−1) lies 0.63 eV above the valence-band top and 6.19 eV below the conduction-band bottom. No positive state was found to be stable in the gap (but no starting structure put a second hole into the first one's distortion).", "Counting from the valence-band top, the study from r²SCAN's energies, in the same gap, has (0/−1) at 1.43 eV. That study's energy at a charge of 0 isn't plain r²SCAN's, whose self-interaction tends to spread a carrier. The trapped hole's energy is taken from its orbital, as calculated in the same structure without that carrier.", "At a charge of −1, it has 6 O at 2.07 Å, where Al had 6 O at 1.92 Å. At a charge of 0, with one unpaired electron and 85% of the atoms' spin on two O, it has 6 O at 2.02 to 2.20 Å, where Al had 6 O at 1.92 Å.", "With self-interaction taken out, the study in r²SCAN traps a hole 1.43 eV from the valence-band top, at a charge of 0. Methods can differ by half an eV or more on such a carrier, even on one structure.", "HSE06 often makes so wide a gap too narrow, by a few tenths of an eV or, in the widest, by over 2 eV, so levels may lie further from one edge or both than is given, and one just inside the true gap may be missed."]}, "run_times": {"this_property": ["Our DFT code, r²SCAN single point (32 atoms, 3×3×3 k-mesh): 13 s on 4 vCPUs (AMD EPYC).", "Our DFT code, HSE06 single point with band energies (32 atoms, 3×3×3 k-mesh, bands at 1 k-point): 1.7 min on 16 vCPUs (Intel Xeon).", "Our DFT code, r²SCAN single point with band energies (32 atoms, 4×4×4 k-mesh, bands at 4 k-points): 12 s on 16 vCPUs (Intel Xeon).", "Our DFT code, r²SCAN DFPT Γ-point phonons, permittivity and Born charges with their ground state (32 atoms, 3×3×3 k-mesh, further k-points of its own for the field's response): 59 s on 16 vCPUs (AMD EPYC).", "pydefect, finite-size charge corrections, 13 runs: 2 to 4 s each on 4 vCPUs, summing to 38 s.", "Its runs, timed or not, include those on the perfect crystal, and the semilocal search for the defect's structures."]}}